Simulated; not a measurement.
{"formula": "Pa2RhC2", "space_group": "I4/mmm", "property": "optical response and colour of a metal", "method": {"name": "r²SCAN", "program": "dft", "known_error": "In our tests on 21 metals, its reflectance near 633 nm missed the measured one by 4 percentage points in the median, but by 19 to 28 in copper, TiN and AuAl₂, and in an earlier test by 38 in VN."}, "notes": ["The spectrum is that of independent particles, without local fields or spin–orbit coupling. The free electrons' damping isn't calculated, but taken as 0.1 eV. The transitions between bands are smeared by 0.1 eV, and their lifetimes, which would smooth peaks and dips, are left out.", "A reflectance is a flat surface's at normal incidence, and the colour is that of its mirror reflection in daylight. They and ε are means over polarisations. The film is free-standing and has that mean ε, and the sunlight is AM1.5G. The sphere is far smaller than the wavelength, and a value for a range is a mean over photon energy. The dip is the lowest clear local minimum from 390 to 750 nm, and its place is only rough.", "Correlation, which makes the electrons of a narrow f band heavier, is left out, so the real plasma energies are probably lower. r²SCAN misplaces the f levels of Pa, so the transitions from or to them are unreliable.", "The lowest plasmon is taken as the first energy at which ε₁ rises through zero with an ε₂ under 2, or under 5 if that zero is sharp. The strongest peak of energy loss can lie far higher. Over 8 eV ε₁ often grazes zero, so the plasmon can be many eV wide, and another zero could have counted. Its energy hasn't been tested against measurement.", "The remaining notes are on the crystal's structure and ground state.", "Few compounds of Pa have been made, so a missing competing phase is likelier than usual.", "DFT can miss strong correlation in the 5f bands of protactinium, so the real states at the Fermi level may be quite different."], "structure": {"cell": {"a": 3.536, "c": 12.66}, "sites": [["Pa", "4e", 0, 0, 0.353], ["Rh", "2a", 0, 0, 0], ["C", "4e", 0, 0, 0.1699]], "relaxed_in": "r²SCAN", "starting_structure": "a guess, made by putting other elements into another crystal's structure, and relaxing or resizing it with learned potentials"}, "values": {"unscreened_plasma_energy_of_free_electrons_eV": 3.8, "least_unscreened_plasma_energy_over_polarisations_eV": 1.85, "polarisation_of_plasmon_and_onset": "across c", "lowest_plasmon_eV": 16.28, "interband_onset_eV": null, "reflectance_percent": {"450 nm": 50, "550 nm": 52, "633 nm": 48, "650 nm": 47}, "permittivity_at_633_nm": {"ε1": 13, "ε2": 19}, "dip_in_reflectance": {"wavelength_nm": 700, "reflectance_percent": 46}, "interband_ε2": {"0.5 eV": 17, "0.75 eV": 20, "1 eV": 19, "1.25 eV": 18, "1.5 eV": 17, "2 eV": 19, "3 eV": 19, "5 eV": 9.4}, "colour_CIELAB": {"L*": 76, "a*": -4, "b*": 1, "C*": 4}, "sunlight_absorbed_by_an_opaque_piece_percent": 49, "daylight_through_a_10_nm_film_percent": 19, "width_of_hyperbolic_range_eV": 0.26, "absorption_of_a_small_sphere_in_water_um2_per_um3": {"400 to 700 nm": 10, "700 to 1350 nm": 5.3}, "mean_interband_ε2_from_800_to_2500_nm": 18}, "ground_state": {"method": "r²SCAN", "program": "dft", "energy_above_hull_meV_per_atom": 0, "magnetic_order": "none"}, "notes_on_the_results": {"notes": ["The free electrons' plasma energy is 3.80 eV (4.5 across c and 1.8 along c). The plasmon is given for light polarised across c, where the crystal conducts best. That polarisation's ε₁ first rises through zero at 0.92 eV, but with an ε₂ of 21 that is too damped to count as a plasmon. The lowest zero that is sharp, or has little loss, is the plasmon at 16.28 eV.", "Up to 8 eV, the mean ε₂ of the transitions between bands has local peaks of 20 at 0.8 eV and 26 at 2.3 eV. For light polarised across c, the ε₂ of the transitions between bands is already over 1 at 0.3 eV, the lowest energy that is looked at, so no onset is given. A clear window, in which it stays under 1 just above the plasmon, is looked for only where the plasmon lies under 5 eV.", "At 633 nm, depending on the polarisation, it reflects 46% across c and 51% along c, a contrast of 6 points by the unrounded values.", "The absorption of a small sphere of it in water has no strong, clear peak between 0.5 and 5 eV, but rises to 54 μm² per μm³ by 5 eV. The sphere's plasmon needs ε₁ near −3.5 and a small ε₂.", "From 0.36 eV to 0.62 eV the crystal is hyperbolic: ε₁ is negative for one polarisation and positive for another, and in both larger in size than ε₂. The loss matters least at 0.39 eV, where ε is −91 + 57i across c and 16 + 9.1i along c. Its lower end is set by the positive ε₁, and just beyond it ε is 10 + 12i along c. Its upper end is set by the negative ε₁, and just beyond it ε is −26 + 26i across c."]}, "run_times": {"this_property": ["r²SCAN single point with independent-particle optics (5 atoms, 800 k-points, 400-point k-mesh for the optics, 81 bands, k·p interpolation between the k-points): 69 s on 4 vCPUs (Intel Xeon)."]}}